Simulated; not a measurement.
{"formula": "C15H12ClN3O", "space_group": "P-1", "property": "electric field gradients and quadrupole couplings", "method": {"name": "r²SCAN+rVV10", "program": "dft", "known_error": "In our tests on 74 crystals, 83 quadrupole couplings of various elements lay typically 10% from the measured ones, and within 25% four times in five, though small ones can be far off."}, "notes": ["The gradients are for atoms at rest. Vzz is the tensor's principal value of largest size. A coupling is the size of eQVzz/h, for the isotope's tabulated quadrupole moment Q (Stone, IAEA, INDC(NDS)-0833, 2021). A site's number counts its element's sites in the structure's order.", "Our tests had no ²H, and no ¹⁴N in a molecule. Where water or a CH₃, NH₃ or NH₄ group turns, a measured coupling is an average, and can be far smaller.", "The remaining notes are on the crystal's structure and ground state.", "In a crystal of molecules, the gap in r²SCAN+rVV10 was typically 35 to 45% narrower than by G₀W₀ in our tests."], "values": {"sites": {"C1": {"Vzz_1e21_V_per_m2": 0.88, "asymmetry": 0.21}, "C2": {"Vzz_1e21_V_per_m2": 4.95, "asymmetry": 0.12}, "C3": {"Vzz_1e21_V_per_m2": 3.63, "asymmetry": 0.24}, "C4": {"Vzz_1e21_V_per_m2": 2.38, "asymmetry": 0.37}, "C5": {"Vzz_1e21_V_per_m2": 3.07, "asymmetry": 0.1}, "C6": {"Vzz_1e21_V_per_m2": 2.96, "asymmetry": 0.21}, "C7": {"Vzz_1e21_V_per_m2": 3.09, "asymmetry": 0.09}, "C8": {"Vzz_1e21_V_per_m2": -3.6, "asymmetry": 0.74}, "C9": {"Vzz_1e21_V_per_m2": 2.85, "asymmetry": 0.26}, "C10": {"Vzz_1e21_V_per_m2": -2.61, "asymmetry": 0.07}, "C11": {"Vzz_1e21_V_per_m2": 2.41, "asymmetry": 0.45}, "C12": {"Vzz_1e21_V_per_m2": -2.01, "asymmetry": 0.6}, "C13": {"Vzz_1e21_V_per_m2": 2.85, "asymmetry": 0.05}, "C14": {"Vzz_1e21_V_per_m2": 2.83, "asymmetry": 0.25}, "C15": {"Vzz_1e21_V_per_m2": 2.67, "asymmetry": 0.12}, "H1": {"Vzz_1e21_V_per_m2": 2.67, "asymmetry": 0.06, "isotope": "2H", "quadrupole_coupling_size_MHz": 0.185, "highest_NQR_line_MHz": 0.141}, "H2": {"Vzz_1e21_V_per_m2": 2.6, "asymmetry": 0.04, "isotope": "2H", "quadrupole_coupling_size_MHz": 0.18, "highest_NQR_line_MHz": 0.137}, "H3": {"Vzz_1e21_V_per_m2": 2.87, "asymmetry": 0.07, "isotope": "2H", "quadrupole_coupling_size_MHz": 0.198, "highest_NQR_line_MHz": 0.152}, "H4": {"Vzz_1e21_V_per_m2": 2.75, "asymmetry": 0.05, "isotope": "2H", "quadrupole_coupling_size_MHz": 0.19, "highest_NQR_line_MHz": 0.145}, "H5": {"Vzz_1e21_V_per_m2": 2.88, "asymmetry": 0.05, "isotope": "2H", "quadrupole_coupling_size_MHz": 0.199, "highest_NQR_line_MHz": 0.152}, "H6": {"Vzz_1e21_V_per_m2": 2.88, "asymmetry": 0.06, "isotope": "2H", "quadrupole_coupling_size_MHz": 0.199, "highest_NQR_line_MHz": 0.152}, "H7": {"Vzz_1e21_V_per_m2": 2.68, "asymmetry": 0.06, "isotope": "2H", "quadrupole_coupling_size_MHz": 0.185, "highest_NQR_line_MHz": 0.141}, "H8": {"Vzz_1e21_V_per_m2": 2.76, "asymmetry": 0.08, "isotope": "2H", "quadrupole_coupling_size_MHz": 0.191, "highest_NQR_line_MHz": 0.147}, "H9": {"Vzz_1e21_V_per_m2": 2.84, "asymmetry": 0.06, "isotope": "2H", "quadrupole_coupling_size_MHz": 0.196, "highest_NQR_line_MHz": 0.15}, "H10": {"Vzz_1e21_V_per_m2": 2.86, "asymmetry": 0.07, "isotope": "2H", "quadrupole_coupling_size_MHz": 0.198, "highest_NQR_line_MHz": 0.152}, "H11": {"Vzz_1e21_V_per_m2": 2.87, "asymmetry": 0.06, "isotope": "2H", "quadrupole_coupling_size_MHz": 0.198, "highest_NQR_line_MHz": 0.151}, "H12": {"Vzz_1e21_V_per_m2": 2.89, "asymmetry": 0.06, "isotope": "2H", "quadrupole_coupling_size_MHz": 0.199, "highest_NQR_line_MHz": 0.153}, "O": {"Vzz_1e21_V_per_m2": -18.2, "asymmetry": 0.31, "isotope": "17O", "quadrupole_coupling_size_MHz": 11.3, "highest_NQR_line_MHz": 3.32}, "N1": {"Vzz_1e21_V_per_m2": -6.49, "asymmetry": 0.47, "isotope": "14N", "quadrupole_coupling_size_MHz": 3.21, "highest_NQR_line_MHz": 2.78}, "N2": {"Vzz_1e21_V_per_m2": -9.6, "asymmetry": 0.57, "isotope": "14N", "quadrupole_coupling_size_MHz": 4.75, "highest_NQR_line_MHz": 4.23}, "N3": {"Vzz_1e21_V_per_m2": -8.59, "asymmetry": 0.37, "isotope": "14N", "quadrupole_coupling_size_MHz": 4.24, "highest_NQR_line_MHz": 3.58}, "Cl": {"Vzz_1e21_V_per_m2": 34.5, "asymmetry": 0.11, "Vzz_axis": "towards a neighbouring C", "isotope": "35Cl", "quadrupole_coupling_size_MHz": 68.1, "highest_NQR_line_MHz": 34.1}}}, "structure": {"cell": {"a": 7.097, "b": 7.893, "c": 11.275, "alpha": 93.77, "beta": 96.55, "gamma": 101.77}, "sites": [["C", "2i", 0.0268, 0.3182, 0.2258], ["C", "2i", 0.0541, 0.8119, 0.691], ["C", "2i", 0.1307, 0.4879, 0.2962], ["C", "2i", 0.1269, 0.9961, 0.7408], ["C", "2i", 0.1299, 0.051, 0.8614], ["C", "2i", 0.1929, 0.1166, 0.6616], ["C", "2i", 0.1971, 0.2253, 0.9021], ["C", "2i", 0.2625, 0.2887, 0.7046], ["C", "2i", 0.2652, 0.3459, 0.8243], ["C", "2i", 0.2786, 0.7905, 0.2502], ["C", "2i", 0.3041, 0.8937, 0.3587], ["C", "2i", 0.3298, 0.8568, 0.1429], ["C", "2i", 0.3845, 0.068, 0.3547], ["C", "2i", 0.4095, 0.0338, 0.1408], ["C", "2i", 0.4358, 0.1366, 0.2477], ["H", "2i", 0.0343, 0.5412, 0.3499], ["H", "2i", 0.091, 0.6649, 0.8414], ["H", "2i", 0.0828, 0.9577, 0.9239], ["H", "2i", 0.1265, 0.264, 0.1754], ["H", "2i", 0.1864, 0.0742, 0.5678], ["H", "2i", 0.1982, 0.2711, 0.9948], ["H", "2i", 0.2511, 0.4662, 0.3586], ["H", "2i", 0.2603, 0.8414, 0.4402], ["H", "2i", 0.3199, 0.4813, 0.8572], ["H", "2i", 0.4092, 0.1554, 0.436], ["H", "2i", 0.4512, 0.0892, 0.06], ["H", "2i", 0.4989, 0.274, 0.2501], ["O", "2i", 0.059, 0.7679, 0.5857], ["N", "2i", 0.2073, 0.6182, 0.2186], ["N", "2i", 0.2151, 0.5806, 0.101], ["N", "2i", 0.2873, 0.7219, 0.0542], ["Cl", "2i", 0.3481, 0.437, 0.6052]], "relaxed_in": "r²SCAN+rVV10", "starting_structure": "a measured one from the Crystallography Open Database"}, "ground_state": {"method": "r²SCAN+rVV10", "program": "dft", "energy_above_hull_meV_per_atom": 285, "magnetic_order": "none"}, "notes_on_the_results": {"notes": ["By Löwdin's projections, Cl's p orbital along the axis of Vzz holds 1.28 electrons, and the two across it 1.93 each on average. These counts move charge from anions to cations, so they compare only between sites with like neighbours, and to about 0.03 electron. In our tests such counts followed large changes of a gradient, but not always those of about 10%.", "The remaining notes are on the crystal's structure and ground state.", "Its volume ends 7% smaller than in the measured structure from which it began. The calculation leaves out thermal and zero-point expansion."]}, "run_times": {"this_property": ["r²SCAN+rVV10 single point with electric field gradients (64 atoms, 72 k-points): 24 s on 16 vCPUs (AMD EPYC).", "r²SCAN+rVV10 single point (64 atoms, 72 k-points): 43 s on 16 vCPUs (AMD EPYC).", "Together these used 18 vCPU-minutes."]}}